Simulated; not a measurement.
{"reaction": "W(OEt)6 → WH(OEt)5 + MeCHO", "what": "β-Hydride elimination from OEt in hexaethoxotungsten, in the gas", "ligands": {"OEt": "ethoxo"}, "about": "Each species is calculated as one uncharged molecule in vacuum, in its lowest form found, whatever its form in a real solid, liquid or vapour. Molecules are chosen to fill series, and some have never been made.", "series": ["β-Hydride elimination from X in WX6, in the gas"], "method": {"program": "The DFT code, in Gaussian basis sets, with all electrons and scalar relativity (X2C).", "structures": "Shapes, conformers and spins were searched with the learned potential OrbMol-v2. The lowest few of each spin were then relaxed in PBE0-D3(BJ), which also gave the harmonic vibrations. That used x2c-TZVPPall on C and H, and the energies' basis on other atoms.", "energies": "Single points on those structures, each with a search for lower electronic states, in x2c-TZVPPall (quadruple zeta from K on) with added diffuse functions, and with no counterpoise correction. Open shells are unrestricted, and so is a singlet where that lowers it. Each species has the spin that is lowest in ωB97M-V, which is the main method. ωB97M(2) is a double hybrid.", "thermal_terms": "An ideal gas at 1 bar, of rigid rotors with PBE0-D3(BJ)'s unscaled harmonic vibrations. The entropy of modes under about 100 cm⁻¹ is damped by Grimme's formula. Only one conformer counts, so entropies and free energies of floppy molecules are rough. All the methods share these terms, and the spin–orbit shift.", "charges_and_bond_orders": "Intrinsic charges and spin populations come from the DFT code's own form of intrinsic atomic orbitals, and bond orders are Wiberg–Mayer indices in similar orbitals.", "spin_orbit_coupling": "Its shift is that of self-consistent two-component PBE0, in a triple-zeta basis with spin–orbit core potentials on heavy atoms. A light degenerate radical has its first-order lowering instead, and a free F, Cl or Br atom has its hydride's shift plus that lowering (an atom's from the DFT code's built-in PBE atom)."}, "check_against_measurements": "This kind of step is unchecked, as the check had no such case. On 16 measured enthalpies of reductive elimination (of H2, CH4, SiH4 or a halogen, mostly from groups 13 and 14), ωB97M-V is off by a mean of 11 kJ/mol (3.7%), and passes the marks that were set beforehand.", "check_of_the_search": "Of 139 random reactions that were searched again, with 2.5 times the effort and other random starts, 0 of 263 species and 2 of 32 saddles came out over 4 kJ/mol lower. The largest fall in a barrier was 41 kJ/mol (13%). The reaction enthalpies moved by a mean of 0.1 kJ/mol (0.04%). That leaves out 1 whose repeat hadn't ended.", "products_less_reactants": {"enthalpy_at_298_K_kJ_per_mol": {"ωB97M-V": 157.4, "PBE0-D3(BJ)": 160.4, "r²SCAN-D4": 166.7, "ωB97M(2)": 159.4}, "agreement": "The 4 values agree on its sign. They span 9 kJ/mol, or 6% of ωB97M-V's.", "its_parts_kJ_per_mol": {"ωB97M-V electronic energy": 174.6, "spin–orbit shift": -0.4, "PBE0-D3(BJ) zero-point energy": -17.9, "heating to 298 K": 1.1}, "PBE0-D3(BJ)_entropy_at_298_K_J_per_mol_K": 187, "ωB97M-V_Gibbs_energy_at_1_bar_kJ_per_mol": {"298 K": 102, "500 K": 62, "700 K": 24}, "D3(BJ)_dispersion's_part_of_PBE0's_value_kJ_per_mol": 22.2}, "barrier": {"path": "One step, in the reactant's spin, in which a hydrogen moves from the ligand's β carbon to the centre, through a four-membered ring. No other mechanism was searched, and one may be faster.", "search": "It's the lowest found in 48 tries with the learned potential OrbMol-v2, refined in PBE0-D3(BJ). It was followed downhill to both sides in PBE0-D3(BJ) too.", "check_against_measurements": "This reaction counts as unchecked, as the check had too few cases like it. A check on 9 measured activation energies (of β-hydride elimination from alkyls of B, Al and Ga, and of the decay of SiH4, Si2H6 and GeH4) missed its marks, as only 5 gave a saddle in PBE0. With ωB97M-V added for such saddles, 9 of the same cases give one, and ωB97M-V is off by a mean of 10 kJ/mol (6.3%), and most on Si2H6, whose saddle lies under its products. Its changes between like molecules are 83% off, and too few are clear for a verdict.", "from_the_separate_reactants_to_the_saddle_without_tunnelling": {"enthalpy_at_298_K_kJ_per_mol": {"ωB97M-V": 222.1, "PBE0-D3(BJ)": 215.8, "r²SCAN-D4": 211.5, "ωB97M(2)": 221.7}, "agreement": "The 4 values agree on its sign. They span 11 kJ/mol, or 5% of ωB97M-V's.", "its_parts_kJ_per_mol": {"ωB97M-V electronic energy": 236.4, "spin–orbit shift": -0.9, "PBE0-D3(BJ) zero-point energy": -11.9, "heating to 298 K": -1.4}, "PBE0-D3(BJ)_entropy_at_298_K_J_per_mol_K": -13, "ωB97M-V_Gibbs_energy_at_1_bar_kJ_per_mol": {"298 K": 226, "500 K": 228, "700 K": 229}, "D3(BJ)_dispersion's_part_of_PBE0's_value_kJ_per_mol": -4.9}, "saddle_in_PBE0-D3(BJ)": {"imaginary_wavenumber_cm⁻¹": 226, "breaking": [{"bond": "C–H", "length_Å": 1.595, "order": 0.28}, {"bond": "W–O", "length_Å": 2.785, "order": 0.18}], "forming": [{"bond": "W–H", "length_Å": 1.771, "order": 0.51}], "moving_hydrogen's_intrinsic_charge_e": -0.14, "centre's_intrinsic_charge_e": 1.9, "atoms_Å": "W 0.000 0.000 0.000; C -2.693 -2.651 0.244; C -2.000 -1.856 1.327; O -0.704 -1.491 0.927; H -2.794 -2.050 -0.661; H -3.689 -2.954 0.575; H -2.121 -3.548 0.003; H -1.911 -2.450 2.242; H -2.584 -0.961 1.570; C -2.716 2.645 -0.752; C -2.839 1.193 -0.340; O -1.733 0.460 -0.769; H -1.821 3.089 -0.313; H -2.640 2.729 -1.837; H -3.589 3.213 -0.422; H -3.742 0.751 -0.778; H -2.942 1.130 0.753; C 3.515 -0.956 1.876; C 2.283 -1.613 1.297; O 1.672 -0.783 0.350; H 4.224 -0.698 1.087; H 4.010 -1.640 2.570; H 3.239 -0.053 2.418; H 2.551 -2.550 0.796; H 1.561 -1.839 2.086; C -0.758 2.473 2.758; C -0.412 1.011 2.664; O 0.762 0.619 2.606; H -0.567 2.785 3.790; H -0.125 3.061 2.097; H -1.809 2.655 2.532; H -1.019 0.806 1.204; H -1.192 0.328 3.053; C -0.007 0.938 -3.613; C -0.429 -0.370 -2.987; O 0.224 -0.577 -1.760; H 1.074 0.965 -3.763; H -0.494 1.065 -4.582; H -0.288 1.774 -2.971; H -1.510 -0.388 -2.827; H -0.156 -1.215 -3.626; C 2.937 2.191 -0.929; C 1.966 2.323 0.220; O 0.736 1.713 -0.103; H 3.128 1.138 -1.141; H 3.883 2.672 -0.673; H 2.541 2.663 -1.829; H 1.767 3.377 0.441; H 2.354 1.855 1.127"}}, "repeat_with_ωB97M-V's_structures": {"reaction": {"enthalpy_at_298_K_kJ_per_mol": {"ωB97M-V": 159.6, "PBE0-D3(BJ)": 161.3, "r²SCAN-D4": 168.7, "ωB97M(2)": 161.6}, "change_from_the_first_kJ_per_mol": {"ωB97M-V electronic energy": 1.0, "zero-point energy": 0.8}}}, "rates": {"method": "Transition-state theory for this one path, with no tunnelling or recrossing. It's capped where the step or its reverse would outrun the collisions of hard spheres 5 Å across. It's the forward rate alone, in the high-pressure limit, so a small molecule at a reactor's pressure can be far slower, and a surface far faster. The rates aren't checked against measurements, and an error of 10 kJ/mol changes one 8-fold at 300 °C. The methods share their entropies, whose error can be tenfold too, and isn't in the spread.", "200 °C": {"log10_of_the_rate_per_s": {"ωB97M-V": -12.1, "PBE0-D3(BJ)": -11.4, "r²SCAN-D4": -10.9, "ωB97M(2)": -12.1}, "spread_across_methods_in_powers_of_ten": 1.2, "in_ωB97M-V": {"set_by": "the saddle", "ΔH_kJ_per_mol": 222, "log10_of_the_prefactor_of_exp(−ΔH/RT)_per_s": 12.3}}, "300 °C": {"log10_of_the_rate_per_s": {"ωB97M-V": -7.7, "PBE0-D3(BJ)": -7.2, "r²SCAN-D4": -6.8, "ωB97M(2)": -7.7}, "spread_across_methods_in_powers_of_ten": 1.0, "in_ωB97M-V": {"set_by": "the saddle", "ΔH_kJ_per_mol": 221, "log10_of_the_prefactor_of_exp(−ΔH/RT)_per_s": 12.4}}, "400 °C": {"log10_of_the_rate_per_s": {"ωB97M-V": -4.6, "PBE0-D3(BJ)": -4.2, "r²SCAN-D4": -3.8, "ωB97M(2)": -4.6}, "spread_across_methods_in_powers_of_ten": 0.8, "in_ωB97M-V": {"set_by": "the saddle", "ΔH_kJ_per_mol": 221, "log10_of_the_prefactor_of_exp(−ΔH/RT)_per_s": 12.5}}}, "species": [{"species": "W(OEt)6", "name": "hexaethoxotungsten", "formula": "C12H30O6W", "spin": "singlet", "starts_relaxed": {"by the learned potential": 88, "by DFT, until clearly higher": 2}, "in_PBE0-D3(BJ)": {"bonds_to_the_centre": [{"ligand": "OEt", "count": 1, "distances_Å": {"W–O": 1.907}, "bond_order": 0.83, "relaxed_force_constant_N_per_m": 306, "ligand's_intrinsic_charge_e": -0.35}, {"ligand": "OEt", "count": 2, "distances_Å": {"W–O": 1.924}, "bond_order": 0.79, "relaxed_force_constant_N_per_m": 279, "ligand's_intrinsic_charge_e": -0.39}, {"ligand": "OEt", "count": 3, "distances_Å": {"W–O": 1.873}, "bond_order": 0.91, "relaxed_force_constant_N_per_m": 378, "ligand's_intrinsic_charge_e": -0.29}], "angles_degrees": {"O–W–O": [82, 84, 85, 87, 88, 93, 94, 95, 97, 170, 171]}, "centre's_charge_e": {"intrinsic": 2.01, "Bader": 3.23}, "dipole_moment_D": 1.43, "highest_filled_level_eV": -7.31, "orbital_gap_eV": 5.92, "zero_point_energy_kJ_per_mol": 1112.5, "entropy_at_298_K_J_per_mol_K": 744, "strongest_harmonic_infrared_bands_[cm⁻¹,km/mol]": [[573, 397], [1100, 260], [1143, 771], [1159, 381], [1174, 414]], "atoms_Å": "W 0.000 0.000 0.000; C -2.656 -2.718 -0.005; C -2.132 -1.867 1.130; O -0.807 -1.478 0.895; H -2.674 -2.142 -0.931; H -3.671 -3.055 0.214; H -2.024 -3.595 -0.154; H -2.160 -2.426 2.072; H -2.762 -0.979 1.248; C -2.544 2.741 -1.158; C -2.499 1.748 -0.016; O -1.786 0.602 -0.386; H -1.536 3.057 -1.430; H -3.013 2.296 -2.038; H -3.118 3.625 -0.870; H -3.517 1.452 0.264; H -2.031 2.211 0.861; C 2.674 -1.182 2.571; C 2.098 -1.819 1.324; O 1.607 -0.852 0.445; H 3.487 -0.501 2.317; H 3.064 -1.952 3.240; H 1.907 -0.619 3.104; H 2.867 -2.395 0.799; H 1.277 -2.499 1.580; C -0.350 1.702 3.912; C -0.786 0.715 2.854; O -0.131 0.990 1.651; H 0.729 1.641 4.070; H -0.590 2.722 3.609; H -0.850 1.496 4.861; H -1.873 0.775 2.711; H -0.569 -0.313 3.170; C -0.298 0.493 -3.784; C -0.840 -0.595 -2.883; O -0.063 -0.723 -1.728; H 0.731 0.278 -4.075; H -0.907 0.567 -4.687; H -0.316 1.454 -3.271; H -1.868 -0.361 -2.582; H -0.841 -1.561 -3.397; C 2.616 2.652 0.608; C 1.269 2.797 -0.063; O 0.836 1.577 -0.591; H 2.544 1.962 1.449; H 2.955 3.622 0.980; H 3.359 2.269 -0.093; H 1.321 3.519 -0.885; H 0.526 3.150 0.660"}}, {"species": "WH(OEt)5", "name": "pentaethoxohydridotungsten", "formula": "C10H26O5W", "spin": "singlet", "starts_relaxed": {"by the learned potential": 68, "by DFT, until clearly higher": 2}, "in_PBE0-D3(BJ)": {"bonds_to_the_centre": [{"ligand": "H", "count": 1, "distances_Å": {"W–H": 1.732}, "bond_order": 0.73, "relaxed_force_constant_N_per_m": 188, "ligand's_intrinsic_charge_e": -0.28}, {"ligand": "OEt", "count": 3, "distances_Å": {"W–O": 1.885}, "bond_order": 0.89, "relaxed_force_constant_N_per_m": 351, "ligand's_intrinsic_charge_e": -0.31}, {"ligand": "OEt", "count": 1, "distances_Å": {"W–O": 1.872}, "bond_order": 0.93, "relaxed_force_constant_N_per_m": 375, "ligand's_intrinsic_charge_e": -0.28}, {"ligand": "OEt", "count": 1, "distances_Å": {"W–O": 1.916}, "bond_order": 0.85, "relaxed_force_constant_N_per_m": 293, "ligand's_intrinsic_charge_e": -0.35}], "angles_degrees": {"H–W–O": [77, 80, 86, 91, 158], "O–W–O": [84, 88, 89, 92, 97, 104, 110, 164, 166]}, "centre's_charge_e": {"intrinsic": 1.83, "Bader": 3.0}, "dipole_moment_D": 1.34, "highest_filled_level_eV": -7.25, "orbital_gap_eV": 5.95, "zero_point_energy_kJ_per_mol": 948.9, "entropy_at_298_K_J_per_mol_K": 669, "strongest_harmonic_infrared_bands_[cm⁻¹,km/mol]": [[578, 288], [617, 156], [1148, 1088], [1174, 240], [3131, 174]], "atoms_Å": "W 0.000 0.000 0.000; H -0.571 0.174 -1.626; C -3.748 0.672 -0.782; C -3.040 0.002 0.373; O -1.740 0.497 0.528; H -4.764 0.285 -0.881; H -3.213 0.488 -1.715; H -3.804 1.751 -0.628; H -3.575 0.194 1.309; H -3.000 -1.083 0.229; C 2.493 -2.472 1.494; C 1.076 -2.147 1.912; O 0.711 -0.851 1.525; H 3.199 -1.771 1.942; H 2.593 -2.413 0.410; H 2.755 -3.482 1.816; H 0.369 -2.848 1.451; H 0.965 -2.214 2.999; C 3.553 -0.087 -2.350; C 2.155 0.421 -2.086; O 1.628 -0.173 -0.938; H 4.208 0.134 -1.506; H 3.967 0.387 -3.242; H 3.547 -1.168 -2.505; H 2.157 1.510 -1.945; H 1.495 0.209 -2.936; C -0.567 3.554 -1.325; C -0.388 3.037 0.084; O 0.339 1.839 0.096; H -1.119 4.496 -1.313; H 0.399 3.726 -1.802; H -1.123 2.830 -1.923; H -1.360 2.859 0.556; H 0.165 3.759 0.693; C -0.129 -2.918 -2.427; C -1.213 -2.336 -1.546; O -0.668 -1.751 -0.399; H 0.456 -3.656 -1.876; H -0.568 -3.405 -3.300; H 0.545 -2.132 -2.769; H -1.908 -3.123 -1.231; H -1.787 -1.587 -2.108"}}, {"species": "MeCHO", "name": "acetaldehyde", "formula": "C2H4O", "smiles": "CC=O", "spin": "singlet"}], "run_times": ["search over shapes, conformers and spins, with the learned potential OrbMol-v2, 3 runs (7 to 49 atoms): 18 to 2,010 s each on 4 vCPUs (AMD EPYC).", "PBE0-D3(BJ) relaxations and vibrations, in the DFT code (49 atoms): 1,234 s on 32 vCPUs (AMD EPYC).", "single points in four functionals, with PBE0's charges and bond orders, in the DFT code, 3 runs (49 atoms): 357 to 524 s each on 32 vCPUs (AMD EPYC, Intel Xeon).", "PBE0-D3(BJ) relaxations and vibrations, in the DFT code (42 atoms): 1,625 s on 16 vCPUs (AMD EPYC).", "single points in four functionals, with PBE0's charges and bond orders, in the DFT code, 2 runs (42 atoms): 301 to 402 s each on 16 vCPUs (AMD EPYC).", "PBE0-D3(BJ) relaxations and vibrations, in the DFT code (7 atoms): 23 s on 4 vCPUs (AMD EPYC).", "single points in four functionals, with PBE0's charges and bond orders, in the DFT code, 2 runs (7 atoms): 18 to 44 s each on 4 vCPUs (AMD EPYC, Intel Xeon).", "PBE0 single points without and with spin–orbit coupling, in the DFT code, 3 runs (42 to 49 atoms): 49 to 87 s each on 16 vCPUs (AMD EPYC).", "PBE0 single points without and with spin–orbit coupling, in the DFT code (7 atoms): 4 s on 4 vCPUs (AMD EPYC).", "search for the saddle point, with the learned potential OrbMol-v2 (49 atoms): 2,990 s on 4 vCPUs (AMD EPYC).", "PBE0-D3(BJ) saddle search and vibrations, in the DFT code (49 atoms): 1,735 s on 32 vCPUs (AMD EPYC).", "ωB97M-V relaxation and vibrations, in the DFT code, 2 runs (42 to 49 atoms): 1,038 to 1,347 s each on 32 vCPUs (Intel Xeon).", "ωB97M-V relaxation and vibrations, in the DFT code (7 atoms): 90 s on 4 vCPUs (Intel Xeon)."]}